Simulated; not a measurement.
{"formula": "Ba3V2Se8", "space_group": "R-3m", "property": "dielectric response", "method": {"name": "r²SCAN perturbation theory for the field, and r²SCAN+rVV10 finite displacements for the vibrations, at 0 K", "program": "dft", "known_error": "In our tests against measurements, in r²SCAN, electronic permittivities over 5, in transition metals' compounds, were typically 16% too high (12 crystals)."}, "notes": ["In our tests on crystals that have gaps under 1.5 eV and no Pb or Bi, the electronic permittivity was up to 40% off.", "The indices and the reflectance, at normal incidence, hold well below the gap and above the vibrations, and the polarisability is by Clausius and Mossotti's relation. A single permittivity is a mean over directions, and the single index and the reflectance follow from the mean electronic permittivity. The principal indices are listed lowest first, and the birefringence is their spread.", "Tensors have x along a and y in the plane of a and b, and a Born tensor is that of the atom at its site's listed position, with a row for each direction of the field. An element's sites are numbered in the structure's order.", "The listed frequencies are harmonic, at Γ and transverse, with each degenerate set given once, and a negative one is imaginary. Stability away from Γ wasn't calculated."], "caution": "Some of these results are doubtful; see the notes after them.", "structure": {"cell": {"a": 6.942, "c": 27.347}, "sites": [["Ba", "3a", 0, 0, 0], ["Ba", "6c", 0, 0, 0.2099], ["V", "6c", 0, 0, 0.4075], ["Se", "6c", 0, 0, 0.3251], ["Se", "18h", 0.1595, 0.8405, 0.1052]], "relaxed_in": "r²SCAN+rVV10", "starting_structure": "a calculated one from the Open Quantum Materials Database"}, "values": {"static_permittivity": null, "electronic_permittivity": 7.81, "ionic_permittivity": null, "refractive_index": 2.8, "principal_refractive_indices": [2.628, 2.875, 2.875], "birefringence": 0.247, "reflectance_below_the_gap": 0.224, "electronic_polarisability_Å3_per_formula_unit": 63.1, "static_permittivity_tensor": null, "electronic_permittivity_tensor": [[8.27, 0, 0], [0, 8.27, 0], [0, 0, 6.91]], "born_charges_e": [{"site": "Ba1", "mean": 2.72, "tensor": [[3.02, 0, 0], [0, 3.02, 0], [0, 0, 2.1]]}, {"site": "Ba2", "mean": 3.29, "tensor": [[3.04, 0, 0], [0, 3.04, 0], [0, 0, 3.81]]}, {"site": "V", "mean": 3.01, "tensor": [[3.37, 0, 0], [0, 3.37, 0], [0, 0, 2.3]]}, {"site": "Se1", "mean": -1.77, "tensor": [[-0.73, 0, 0], [0, -0.73, 0], [0, 0, -3.85]]}, {"site": "Se2", "mean": -1.97, "tensor": [[-2.94, 0.94, 0.96], [0.94, -1.86, -0.56], [0.78, -0.45, -1.1]]}], "infrared_active_frequencies_cm-1": [-31, 52, 64, 82, 106, 106, 133, 139, 266, 373, 413], "permittivity_that_each_adds": null, "other_optical_frequencies_cm-1": [38, 48, 51, 53, 67, 71, 98, 104, 136, 137, 265, 375, 416], "highest_polar_longitudinal_frequency_cm-1": 427}, "ground_state": {"method": "r²SCAN+rVV10", "program": "dft", "energy_above_hull_meV_per_atom": 14, "magnetic_order": "none"}, "notes_on_the_results": {"notes": ["The least direct gap is only 1.17 eV in r²SCAN+rVV10, whose gaps are usually too narrow, so the electronic permittivity and the figures that grow with it may be too large. In our tests r²SCAN's ε∞ was 7% above measurement in GaAs, but 29% in Cu₂O, whose band edge has d states.", "The static permittivity is too unsure to count as a result. A vibration at Γ is imaginary, at 31i cm⁻¹, so in r²SCAN+rVV10 the crystal would distort, unless zero-point motion or heat holds it. The ions' response holds only at a minimum. Moving the atoms along the vibration at 31i cm⁻¹ would lower the space group to Cm or C2, or further, depending on how its components are combined. From the electrons and the real vibrations alone, the static permittivity would be 17.4 in the plane of a and b and 11.5 along c, with a mean of 15.5. That leaves out a polar vibration that came out imaginary or at zero, so a real crystal's value may be far higher for a field along that vibration's dipole.", "The lowest optical vibration's kinetic energy is 52% Ba and 48% Se, and the highest one's 74% V and 26% Se.", "By site, the lowest vibration's kinetic energy is 51% Ba1, 37% Se1 and 11% Se2.", "The structure's symmetry forbids piezoelectricity.", "The remaining notes are on the crystal's structure and ground state.", "At its size, the gap in r²SCAN+rVV10 is typically 20 to 40% too narrow, by our tests, and can be under half the real one."]}, "run_times": {"this_property": ["r²SCAN+rVV10 finite-difference Γ-point phonons with their ground state (13 atoms, 108 k-points): 13 min on 4 vCPUs (Intel Xeon Platinum 8124M).", "r²SCAN+rVV10 finite-difference Γ-point phonons with their ground state (13 atoms, 245 k-points): 13 s on one H100 GPU.", "r²SCAN DFPT permittivity and Born charges with their ground state (13 atoms, 108 k-points, further k-points of its own for the field's response): 57 s on 16 vCPUs (AMD EPYC).", "Together these used 66 vCPU-minutes and 13 s of an H100."]}}